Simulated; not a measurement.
{"formula": "Bi2PdZrO6", "space_group": "C2", "property": "refractive index and optical absorption", "method": {"name": "r²SCAN by independent particles, moved to HSE06's gap, without excitons, local fields, phonons or spin–orbit coupling", "program": "dft", "known_error": "In our tests on 54 crystals with direct gaps over 1.2 eV, it missed the refractive index measured below the gap by 3% on average, while Abbe numbers were about a quarter too high, and absorption near the edge was often only half the measured."}, "notes": ["If p, d or f levels of Bi form a band edge, spin–orbit coupling mixes them, which can brighten a weak or forbidden transition, though not one that parity forbids, and can shrink the spread between polarisations.", "If this gap lies between the filled and the empty d levels of Pd, excitations within that shell can absorb light far below it.", "The onsets share the error of HSE06's gap. We have no test on such crystals, and in our tests on nine compounds of Pd, Pt or Ir without moments, none an oxide, fluoride or chloride, HSE06 missed the measured gap by 0.3 eV on average, either way.", "Coordinates of k are in the reciprocal axes of the conventional cell.", "The remaining notes are on the crystal's structure and ground state.", "In our tests on compounds of Rh, Ir, Pd, Pt or Au with oxygen or a halogen, the gap in r²SCAN was typically 30 to 50% narrower than HSE06's, which may itself be too wide."], "caution": "Some of these results are doubtful; see the notes after them.", "structure": {"cell": {"a": 10.788, "b": 5.558, "c": 5.013, "beta": 109.64}, "sites": [["Bi", "4c", 0.2418, 0, 0.7317], ["Pd", "2a", 0, 0.9525, 0], ["Zr", "2b", 0, 0.4407, 0.5], ["O", "4c", 0.0864, 0.6979, 0.3004], ["O", "4c", 0.0894, 0.1953, 0.3003], ["O", "4c", 0.181, 0.3901, 0.813]], "relaxed_in": "r²SCAN", "starting_structure": "a calculated one from the Alexandria database"}, "values": {"refractive_index_at_long_wavelengths": 2.47, "electronic_permittivity": 6.1, "refractive_index_at_589_nm": 2.61, "refractive_index_at_589_nm_by_polarisation": {"along b": 2.56, "at 11° from c": 2.62, "at 31° from a": 2.65}, "birefringence_at_long_wavelengths": 0.063, "birefringence_at_589_nm": 0.092, "abbe_number": 12, "onset_of_direct_absorption_at_1_per_μm_eV": 2.8, "onset_above_band_gap_eV": 0.19, "onset_of_direct_absorption_at_10_per_μm_eV": 3.47, "direct_absorption_at_589_nm_per_μm": 0, "efficiency_of_an_ideal_solar_cell_0.5_μm_thick_by_direct_absorption_percent": 6.2}, "ground_state": {"method": "r²SCAN", "program": "dft", "energy_above_hull_meV_per_atom": 109, "magnetic_order": "none"}, "notes_on_the_results": {"notes": ["Every transition is moved up by 1.21 eV, which makes the least direct gap 2.78 eV, as in HSE06. The band gap in HSE06 is 2.62 eV, and without phonons nothing is absorbed between the two.", "The transition across r²SCAN's least direct gap, at a point near k = (0, 0.5, 0.5), is weak: its Kane energy 2|p|²/m is 0.16 eV, as a mean over polarisations. The first transition at that point whose mean Kane energy is 1 eV or more lies 2.10 eV higher.", "Some polarisation reaches 1 per μm at 2.78 eV, and at 3.09 eV all of them do, a spread of 0.31 eV. The first polarisation lies at 7° from c and the last along b, 90° apart.", "Up to 10 eV, the mean ε₂, smoothed by 0.1 eV, has a peak of 8.8 at 5.7 eV.", "Sunlight (AM1.5G) offers 4.9 mA/cm² above the band gap of 2.62 eV, of which a film 500 nm thick on a mirror, with no reflection at its front, absorbs 2.9 by direct transitions. With only the radiative loss of a perfect absorber with that gap, a film's efficiency would be 6.2%.", "Spin–orbit coupling, which is left out, narrows the least direct gap by 0.15 eV, and may move the onsets by as much. The Abbe number would be lower, with the edge so near to blue light."]}, "run_times": {"this_property": ["HSE06 single point with band energies (10 atoms, 135 k-points, bands at 7 k-points): 35 s on 16 vCPUs (AMD EPYC).", "r²SCAN single point with independent-particle optics (10 atoms, 120 k-points, 60-point k-mesh for the optics, 89 bands, k·p interpolation between the k-points): 43 s on 4 vCPUs (AMD EPYC).", "r²SCAN single point with independent-particle optics (10 atoms, 120 k-points, 1 k-point for the optics, 25 empty bands): 21 s on 4 vCPUs (AMD EPYC).", "Together these used 14 vCPU-minutes."]}}